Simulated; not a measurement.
{"formula": "Rb3SrCd2Br9", "space_group": "P-3m1", "property": "band gap", "method": {"name": "HSE06, without phonons or spin–orbit coupling, but for the values that name the coupling", "program": "dft", "known_error": "In our tests on 31 oxides and halides of Zn, Cd, Ga, In, Ge, Sn or Sb, HSE06's gap was nearly always narrower than the measured one, by 0.55 eV on average."}, "notes": ["The change that spin–orbit coupling makes to the gap is from HSE06 made self-consistent with it."], "structure": {"cell": {"a": 7.864, "c": 9.868}, "sites": [["Rb", "1a", 0, 0, 0], ["Rb", "2d", "1/3", "2/3", 0.3], ["Sr", "1b", 0, 0, 0.5], ["Cd", "2d", "1/3", "2/3", 0.8401], ["Br", "3e", 0.5, 0, 0], ["Br", "6i", 0.1703, 0.8297, 0.6827]], "relaxed_in": "r²SCAN+rVV10", "starting_structure": "a calculated one from the Alexandria database"}, "values": {"band_gap_eV": 3.42, "gap_type": "indirect, but nearly direct", "valence_top_at": "A", "conduction_bottom_at": "Γ", "least_direct_gap_eV": 3.43, "least_direct_gap_at": "Γ", "band_gap_with_spin_orbit_eV": 3.28, "gap_type_with_spin_orbit": "direct", "valence_top_with_spin_orbit_at": "Γ", "least_direct_gap_with_spin_orbit_eV": 3.28}, "ground_state": {"method": "r²SCAN+rVV10", "program": "dft", "energy_above_hull_meV_per_atom": 68, "band_gap_eV": 2.81, "magnetic_order": "none"}, "run_times": {"this_property": ["HSE06 single point with band energies, 2 runs (15 atoms): 24 s (9 k-points, bands at 5 k-points) and 44 s (18 k-points, bands at 3 k-points) on 16 vCPUs (Intel Xeon).", "r²SCAN+SOC single point with band energies (15 atoms, 18 k-points, with a search for the band edges over many further k-points): 20 s on 16 vCPUs (Intel Xeon).", "HSE06+SOC single point with band energies (15 atoms, 9 k-points, bands at 1 k-point): 64 s on 32 vCPUs (Intel Xeon).", "r²SCAN single point, 2 runs (15 atoms): 11 s (18 k-points) and 22 s (100 k-points) on 4 vCPUs (Intel Xeon).", "r²SCAN single point with band energies (15 atoms, 18 k-points, bands at 44 k-points): 10 s on 16 vCPUs (Intel Xeon).", "r²SCAN single point with band energies (15 atoms, 18 k-points, bands at 20 k-points): 22 s on 4 vCPUs (Intel Xeon).", "Together these used 64 vCPU-minutes."]}}